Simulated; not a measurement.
{"material": "amorphous SiO₂/largely crystalline HfO₂ with an oxide layer of 75% Al and 25% P", "family": "dipole layers between amorphous silica and largely crystalline hafnia", "design": {"dopant": "Al", "codopant": "P", "share": 25}, "added_cations_1e14_per_cm2": {"Al": 5.44, "P": 1.81}, "method": "Learned potentials made this structure. NEP89 quenched the two films, and PET-MAD relaxed them, and then, with every mass set to 25 u, melted the middle of the stack at 5000 K, held it at 3200 K for 4.5 ps, cooled it to 1400 K in 9 ps and then to 100 K, and relaxed it. r²SCAN at 500 eV (PAW, Γ point, dipole correction) then relaxed it for up to 12 steps, towards 0.12 eV/Å. Atoms tagged 0 stayed where the potentials put them, and those tagged 2 moved as one body. The undoped stacks' and crystalline oxides' values were calculated beforehand in the DFT code, with the same PAW files. A threshold shift is the vacuum step of a blank, which is the same stack with a layer of HfO₂, less this stack's. In trials with P alone, no chain of bonds joined the silica to the hafnia in 3 of 16 cells. The shift of such a cell is that of two separate faces with the oxide between them, and not of a bonded gate stack.", "check_against_measurements": "This method missed its check: for six elements, differences between mean shifts were 0.32 V off, where 0.25 was allowed and predicting no change gives 0.44. That supports a large change's direction, and not its size. The other quantities are unchecked. Measured with Al alone, in other stacks: +40 mV for each 10¹⁴/cm² (Suarez-Segovia et al., IEEE Electron Device Letters), and +0.12 V for 0.56 nm of its oxide (Zheng et al., IEEE Transactions on Electron Devices, 2022). No measured shift was compared for P.", "limits": "There is no silicon channel, gate metal or fixed charge, and the layer was put at the interface by hand. The potentials have no explicit long-range electrostatics. PET-MAD's energies favour large dipoles more than r²SCAN's do, so it probably exaggerates differences between layers. The slab's free faces can set its gap. The melt's height is fixed by an assumed volume for each oxide, which the added thickness mostly repeats.", "note": "This is one small glass. Its step scatters from glass to glass by 0.6 to 1.2 V, depending on the layer, so only the mean of many is a prediction. A state's shares are as the DFT code divides it among the atoms, and another division would give other shares.", "zero_of_the_shifts": "The blank only adds HfO₂ to HfO₂, which should shift nothing, yet its vacuum step lies 0.26 ± 0.05 V from that of the stack with no layer, for an unknown cause. So the zero of these shifts is unsure by about that much, and those from the blank were mostly more negative than the measured ones.", "threshold_shift_of_all_cells_V": {"mean": 0.041, "standard_error": 0.094, "cells": 127, "mean_from_the_stack_with_no_layer": 0.302}, "r2SCAN": {"vacuum_step_hafnia_less_silica_eV": -2.314, "slab_gap_eV": 3.088, "highest_filled_state_shares": {"O": 0.94, "Si": 0.01, "Hf": 0.0, "Al": 0.04, "P": 0.0}, "lowest_empty_state_shares": {"O": 0.42, "Si": 0.0, "Hf": 0.58, "Al": 0.0, "P": 0.0}, "threshold_shift_V": 0.755, "largest_force_left_eV_per_angstrom": 0.098, "dopants": {"Al": {"effective_coordination_number": 3.9, "oxygen_bond_angstrom": 1.769, "share_of_its_oxygens_on_Si": 0.37, "share_of_its_oxygens_on_Hf": 0.32}, "P": {"effective_coordination_number": 3.93, "oxygen_bond_angstrom": 1.527, "share_of_its_oxygens_on_Si": 0.12, "share_of_its_oxygens_on_Hf": 0.5}}, "Si_O_Si_bridges": 45, "oxygens_on_one_Si": 6, "O_O_bonds": 0}, "structure_from_the_learned_potentials": {"cell_angstrom": [10.5, 10.5, 29.0], "elements": "O O Si O O O O Si Si O O Si O O O Si O O Si Si Si O O Si O O O Si O O Si Si O O O O O Si Si O O O Si Si O O Si O O Si O O O O O O O O O Si O Si Si O O O O Si Si O O Si O Hf O Hf O Hf Hf O O Hf Hf O O O O Hf O O O O O O O Hf O Hf O Hf O Hf O O Hf O O Hf O O O Hf O Hf O O O O O Hf O O O Hf O O O O Hf Hf O Hf Hf Hf O O O Hf O O O O O Hf Al O O O O Al O O Al O O O Al O P O Al O Al O O P", "tags": "0111010001010011100100100000110011000100101011101110101000011010111101111122111211212222112221121111121221112222222211111211121212211212222112221111111111111111111111", "positions_angstrom": [[2.293, 9.936, 7.21], [7.722, 0.601, 10.15], [6.175, 8.545, 13.999], [2.569, 5.982, 10.389], [10.026, 10.475, 7.415], [8.642, 6.652, 11.149], [7.614, 9.796, 6.106], [3.198, 8.731, 6.615], [0.568, 2.601, 8.683], [3.751, 1.011, 12.361], [9.346, 1.275, 5.318], [4.379, 10.137, 11.8], [1.461, 1.271, 8.69], [9.196, 4.045, 5.449], [5.497, 2.938, 12.086], [5.215, 5.587, 9.39], [6.893, 9.301, 15.207], [6.15, 9.936, 8.262], [1.002, 10.329, 8.109], [6.688, 3.902, 11.588], [3.392, 6.002, 7.491], [3.493, 7.612, 7.768], [7.224, 5.026, 12.67], [0.441, 7.893, 5.815], [5.853, 1.203, 6.3], [0.282, 7.858, 7.456], [1.754, 5.787, 7.558], [6.083, 5.442, 6.757], [7.242, 7.551, 13.304], [5.141, 0.038, 10.462], [0.398, 6.431, 8.267], [9.341, 2.633, 6.238], [6.065, 4.569, 10.251], [2.904, 3.498, 11.471], [2.081, 8.043, 5.543], [0.166, 2.857, 7.141], [4.703, 9.292, 6.134], [1.87, 4.545, 10.785], [6.062, 10.117, 6.645], [10.09, 9.16, 5.234], [3.755, 3.184, 13.929], [6.029, 2.026, 8.761], [3.395, 7.008, 11.345], [9.2, 10.286, 6.01], [1.046, 9.413, 9.518], [1.257, 3.858, 9.452], [1.394, 9.28, 11.092], [9.614, 5.577, 7.671], [9.403, 1.094, 12.091], [3.937, 2.657, 12.464], [9.781, 2.201, 9.603], [6.267, 6.156, 8.2], [2.873, 6.709, 12.834], [4.55, 5.86, 6.29], [3.166, 8.841, 11.282], [10.116, 6.56, 5.303], [7.469, 5.895, 5.984], [5.995, 3.833, 6.761], [8.076, 2.392, 7.218], [6.286, 0.546, 9.439], [5.348, 9.39, 12.858], [9.087, 5.544, 6.095], [8.774, 1.707, 10.778], [3.85, 4.76, 8.461], [0.672, 7.951, 11.775], [0.682, 5.182, 11.768], [4.818, 6.783, 10.526], [10.278, 6.573, 11.348], [6.465, 2.39, 7.243], [7.954, 3.047, 11.171], [0.18, 6.626, 9.778], [8.149, 6.372, 12.683], [6.329, 4.596, 20.111], [8.116, 0.806, 19.544], [4.611, 0.495, 21.757], [8.103, 1.757, 23.336], [2.535, 9.888, 19.732], [1.125, 6.073, 19.63], [2.814, 3.306, 18.276], [6.349, 2.908, 23.765], [1.553, 5.001, 14.599], [6.374, 8.549, 18.374], [9.849, 4.342, 22.233], [9.794, 1.965, 20.005], [4.61, 5.745, 21.751], [9.856, 0.466, 23.71], [1.099, 0.5, 21.752], [4.605, 7.004, 23.333], [8.59, 1.036, 15.322], [3.085, 7.132, 19.389], [9.858, 8.158, 23.763], [8.106, 8.473, 21.949], [4.608, 8.472, 21.944], [6.45, 9.836, 20.038], [9.793, 7.122, 19.945], [4.604, 1.757, 23.336], [6.368, 1.843, 19.628], [4.598, 5.801, 19.69], [2.395, 3.385, 16.282], [6.26, 3.345, 18.121], [4.955, 7.688, 14.669], [1.1, 1.758, 23.334], [9.744, 8.959, 16.25], [1.1, 3.224, 21.943], [1.102, 7.008, 23.329], [6.751, 3.194, 16.27], [1.611, 9.62, 16.54], [9.903, 3.424, 18.446], [6.359, 0.467, 23.707], [4.602, 3.219, 21.941], [2.852, 5.715, 23.695], [9.856, 9.594, 22.236], [8.098, 5.75, 21.752], [2.851, 4.338, 22.23], [8.1, 3.223, 21.945], [1.094, 5.748, 21.749], [4.564, 4.568, 18.121], [2.836, 4.64, 20.11], [8.077, 7.348, 18.12], [9.678, 8.458, 18.425], [4.611, 9.61, 18.143], [2.853, 8.155, 23.761], [1.059, 2.091, 18.14], [4.591, 0.742, 19.507], [9.871, 4.665, 20.125], [6.353, 5.715, 23.709], [6.18, 7.126, 19.759], [6.353, 8.157, 23.766], [2.736, 8.648, 18.036], [6.358, 9.59, 22.238], [8.111, 0.5, 21.754], [1.101, 0.945, 19.75], [8.045, 5.92, 19.655], [6.351, 4.342, 22.235], [8.094, 4.526, 18.266], [9.85, 2.909, 23.763], [2.853, 0.466, 23.703], [8.104, 7.005, 23.337], [2.852, 2.906, 23.761], [1.089, 4.704, 18.226], [9.911, 9.923, 19.821], [1.105, 8.474, 21.939], [9.849, 5.716, 23.705], [2.856, 9.59, 22.236], [1.194, 6.449, 13.665], [7.938, 9.898, 17.838], [2.894, 1.915, 19.934], [0.331, 10.128, 14.383], [0.956, 7.632, 18.176], [0.282, 0.926, 13.136], [1.045, 7.784, 14.865], [9.745, 6.415, 13.225], [8.34, 2.5, 16.132], [5.652, 7.108, 17.022], [1.311, 0.074, 11.954], [9.847, 3.467, 16.277], [0.815, 3.426, 15.275], [4.485, 2.041, 17.984], [4.589, 6.896, 15.945], [3.288, 7.445, 16.497], [8.253, 10.036, 15.985], [4.432, 5.458, 15.511], [3.191, 4.338, 15.024], [8.374, 2.019, 17.931], [0.746, 2.338, 13.974], [0.632, 9.124, 15.445]]}, "structure_after_r2SCAN": {"cell_angstrom": [10.5, 10.5, 29.0], "elements": "O O Si O O O O Si Si O O Si O O O Si O O Si Si Si O O Si O O O Si O O Si Si O O O O O Si Si O O O Si Si O O Si O O Si O O O O O O O O O Si O Si Si O O O O Si Si O O Si O Hf O Hf O Hf Hf O O Hf Hf O O O O Hf O O O O O O O Hf O Hf O Hf O Hf O O Hf O O Hf O O O Hf O Hf O O O O O Hf O O O Hf O O O O Hf Hf O Hf Hf Hf O O O Hf O O O O O Hf Al O O O O Al O O Al O O O Al O P O Al O Al O O P", "tags": "0111010001010011100100100000110011000100101011101110101000011010111101111122111211212222112221121111121221112222222211111211121212211212222112221111111111111111111111", "positions_angstrom": [[2.293, 9.936, 7.21], [7.706, 0.589, 10.11], [6.06, 8.415, 13.899], [2.558, 5.971, 10.339], [10.026, 10.475, 7.415], [8.576, 6.597, 11.031], [7.614, 9.796, 6.106], [3.198, 8.731, 6.615], [0.568, 2.601, 8.683], [3.698, 0.96, 12.266], [9.346, 1.275, 5.318], [4.316, 10.08, 11.733], [1.461, 1.271, 8.69], [9.196, 4.045, 5.449], [5.468, 2.886, 12.054], [5.214, 5.561, 9.374], [6.646, 9.105, 15.216], [6.15, 9.936, 8.262], [1.002, 10.329, 8.109], [6.649, 3.857, 11.548], [3.392, 6.002, 7.491], [3.493, 7.612, 7.768], [7.124, 5.023, 12.618], [0.441, 7.893, 5.815], [5.853, 1.203, 6.3], [0.282, 7.858, 7.456], [1.754, 5.787, 7.558], [6.083, 5.442, 6.757], [7.228, 7.592, 13.157], [5.138, -0.01, 10.441], [0.398, 6.431, 8.267], [9.341, 2.633, 6.238], [6.049, 4.504, 10.198], [2.897, 3.497, 11.444], [2.081, 8.043, 5.543], [0.166, 2.857, 7.141], [4.703, 9.292, 6.134], [1.867, 4.547, 10.768], [6.062, 10.117, 6.645], [10.09, 9.16, 5.234], [3.681, 3.02, 13.886], [6.029, 2.026, 8.761], [3.382, 6.965, 11.322], [9.2, 10.286, 6.01], [1.029, 9.389, 9.491], [1.237, 3.859, 9.455], [1.358, 9.222, 11.056], [9.614, 5.577, 7.671], [9.364, 0.989, 12.006], [3.907, 2.59, 12.4], [9.766, 2.208, 9.586], [6.267, 6.156, 8.2], [2.829, 6.638, 12.792], [4.55, 5.86, 6.29], [3.128, 8.774, 11.224], [10.116, 6.56, 5.303], [7.469, 5.895, 5.984], [5.995, 3.833, 6.761], [8.076, 2.392, 7.218], [6.267, 0.542, 9.425], [5.221, 9.315, 12.832], [9.087, 5.544, 6.095], [8.75, 1.687, 10.735], [3.85, 4.76, 8.461], [0.604, 7.927, 11.747], [0.695, 5.205, 11.779], [4.82, 6.734, 10.54], [10.205, 6.557, 11.311], [6.465, 2.39, 7.243], [7.949, 3.023, 11.194], [0.187, 6.594, 9.775], [8.066, 6.35, 12.562], [6.068, 4.385, 19.904], [7.862, 0.605, 19.352], [4.336, 0.288, 21.545], [7.828, 1.55, 23.124], [2.293, 9.669, 19.535], [0.88, 5.864, 19.413], [2.564, 3.085, 18.119], [6.074, 2.701, 23.553], [1.387, 4.86, 14.5], [6.152, 8.36, 18.16], [9.574, 4.135, 22.021], [9.532, 1.755, 19.816], [4.335, 5.538, 21.539], [9.581, 0.259, 23.498], [0.824, 0.293, 21.54], [4.33, 6.797, 23.121], [8.368, 0.846, 15.142], [2.845, 6.901, 19.136], [9.583, 7.95, 23.551], [7.831, 8.266, 21.738], [4.333, 8.264, 21.732], [6.193, 9.632, 19.838], [9.55, 6.909, 19.742], [4.329, 1.55, 23.124], [6.112, 1.631, 19.425], [4.36, 5.596, 19.478], [2.154, 3.19, 16.147], [6.0, 3.122, 17.912], [4.941, 7.364, 14.445], [0.825, 1.55, 23.122], [9.514, 8.749, 16.057], [0.825, 3.017, 21.731], [0.827, 6.801, 23.118], [6.492, 2.983, 16.066], [1.334, 9.47, 16.439], [9.638, 3.219, 18.258], [6.084, 0.26, 23.495], [4.328, 3.012, 21.729], [2.577, 5.508, 23.483], [9.581, 9.387, 22.024], [7.824, 5.543, 21.54], [2.576, 4.131, 22.018], [7.825, 3.016, 21.733], [0.819, 5.541, 21.538], [4.307, 4.346, 17.931], [2.575, 4.432, 19.903], [7.847, 7.158, 17.928], [9.458, 8.246, 18.239], [4.376, 9.402, 17.955], [2.578, 7.948, 23.549], [0.789, 1.894, 17.961], [4.336, 0.518, 19.306], [9.597, 4.455, 19.922], [6.078, 5.508, 23.497], [5.928, 6.929, 19.543], [6.078, 7.95, 23.554], [2.509, 8.444, 17.823], [6.084, 9.383, 22.026], [7.836, 0.292, 21.542], [0.837, 0.719, 19.542], [7.786, 5.724, 19.441], [6.076, 4.135, 22.023], [7.824, 4.334, 18.06], [9.576, 2.702, 23.551], [2.578, 0.258, 23.491], [7.83, 6.798, 23.125], [2.577, 2.699, 23.549], [0.814, 4.502, 18.023], [9.661, 9.705, 19.647], [0.83, 8.267, 21.727], [9.574, 5.509, 23.493], [2.581, 9.383, 22.024], [1.127, 6.301, 13.525], [7.749, 9.711, 17.684], [2.626, 1.692, 19.75], [0.146, 9.971, 14.245], [0.726, 7.406, 17.968], [0.211, 0.807, 13.054], [0.888, 7.632, 14.734], [9.644, 6.357, 13.112], [8.089, 2.314, 15.928], [5.419, 6.885, 16.883], [1.312, 0.009, 11.926], [9.583, 3.303, 16.096], [0.59, 3.312, 15.154], [4.221, 1.818, 17.797], [4.416, 6.72, 15.744], [3.141, 7.417, 16.191], [8.06, 9.865, 15.851], [4.188, 5.275, 15.408], [2.983, 4.14, 14.919], [8.108, 1.826, 17.732], [0.629, 2.224, 13.874], [0.418, 8.951, 15.293]]}, "run_times": ["melt and quench of 2 cells with the learned potential PET-MAD, 64 runs (166 atoms): 2,057 to 5,194 s each on 4 vCPUs (AMD EPYC, Intel Xeon).", "r²SCAN relaxation, 127 runs (166 atoms): 99 to 726 s each on 16 vCPUs (AMD EPYC, Intel Xeon).", "HSE06 single point, 4 runs (166 atoms): 439 to 823 s each on 16 vCPUs (AMD EPYC, Intel Xeon)."]}